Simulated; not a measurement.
{"formula": "C28H40Cl4N2Nb", "space_group": "P1", "property": "electric field gradients and quadrupole couplings", "method": {"name": "r²SCAN+rVV10", "program": "dft", "known_error": "In our tests on 74 crystals, none a known magnet or with a U, 83 quadrupole couplings lay typically 10% from the measured ones, but small ones can be far off, and in four salts with nearly degenerate d orbitals Fe's Mössbauer splittings were mostly 1.6 to 3 times too large."}, "notes": ["The gradients are for atoms at rest. Vzz is the tensor's principal value of largest size. A coupling is the size of eQVzz/h, for the isotope's tabulated quadrupole moment Q (Stone, IAEA, INDC(NDS)-0833, 2021). A site's number counts its element's sites in the structure's order.", "The gradients are those of the magnetic state, whose order, uneven filling of the orbitals or slight distortion can give a site a gradient or an asymmetry that the structure's symmetry forbids. Where it makes a site's atoms differ, the largest is given. An NQR line leaves out the hyperfine field of that order, which would split it.", "Our tests had no ²H, and no ¹⁴N in a molecule. Where water or a CH₃, NH₃ or NH₄ group turns, a measured coupling is an average, and can be far smaller.", "The remaining notes are on the crystal's structure and ground state.", "r²SCAN+rVV10 can choose the wrong magnetic order, or give one to a crystal that really has none."], "caution": "Some of these results are doubtful; see the notes after them.", "values": {"sites": {"N1": {"Vzz_1e21_V_per_m2": 3.17, "asymmetry": 0.94, "isotope": "14N", "quadrupole_coupling_size_MHz": 1.57, "highest_NQR_line_MHz": 1.54}, "N2": {"Vzz_1e21_V_per_m2": 3.11, "asymmetry": 0.93, "isotope": "14N", "quadrupole_coupling_size_MHz": 1.54, "highest_NQR_line_MHz": 1.51}, "H1": {"Vzz_1e21_V_per_m2": 2.72, "asymmetry": 0.03, "isotope": "2H", "quadrupole_coupling_size_MHz": 0.188, "highest_NQR_line_MHz": 0.142}, "H2": {"Vzz_1e21_V_per_m2": 2.8, "asymmetry": 0.04, "isotope": "2H", "quadrupole_coupling_size_MHz": 0.194, "highest_NQR_line_MHz": 0.147}, "H3": {"Vzz_1e21_V_per_m2": 2.83, "asymmetry": 0.04, "isotope": "2H", "quadrupole_coupling_size_MHz": 0.196, "highest_NQR_line_MHz": 0.148}, "H4": {"Vzz_1e21_V_per_m2": 2.83, "asymmetry": 0.03, "isotope": "2H", "quadrupole_coupling_size_MHz": 0.195, "highest_NQR_line_MHz": 0.148}, "H5": {"Vzz_1e21_V_per_m2": 2.8, "asymmetry": 0.02, "isotope": "2H", "quadrupole_coupling_size_MHz": 0.193, "highest_NQR_line_MHz": 0.146}, "H6": {"Vzz_1e21_V_per_m2": 2.73, "asymmetry": 0.02, "isotope": "2H", "quadrupole_coupling_size_MHz": 0.189, "highest_NQR_line_MHz": 0.143}, "H7": {"Vzz_1e21_V_per_m2": 2.71, "asymmetry": 0.03, "isotope": "2H", "quadrupole_coupling_size_MHz": 0.187, "highest_NQR_line_MHz": 0.142}, "H8": {"Vzz_1e21_V_per_m2": 2.78, "asymmetry": 0.03, "isotope": "2H", "quadrupole_coupling_size_MHz": 0.192, "highest_NQR_line_MHz": 0.145}, "H9": {"Vzz_1e21_V_per_m2": 2.85, "asymmetry": 0.03, "isotope": "2H", "quadrupole_coupling_size_MHz": 0.197, "highest_NQR_line_MHz": 0.149}, "H10": {"Vzz_1e21_V_per_m2": 2.82, "asymmetry": 0.03, "isotope": "2H", "quadrupole_coupling_size_MHz": 0.195, "highest_NQR_line_MHz": 0.148}, "H11": {"Vzz_1e21_V_per_m2": 2.74, "asymmetry": 0.04, "isotope": "2H", "quadrupole_coupling_size_MHz": 0.189, "highest_NQR_line_MHz": 0.144}, "H12": {"Vzz_1e21_V_per_m2": 2.85, "asymmetry": 0.03, "isotope": "2H", "quadrupole_coupling_size_MHz": 0.197, "highest_NQR_line_MHz": 0.149}, "H13": {"Vzz_1e21_V_per_m2": 2.84, "asymmetry": 0.03, "isotope": "2H", "quadrupole_coupling_size_MHz": 0.196, "highest_NQR_line_MHz": 0.148}, "H14": {"Vzz_1e21_V_per_m2": 2.73, "asymmetry": 0.03, "isotope": "2H", "quadrupole_coupling_size_MHz": 0.189, "highest_NQR_line_MHz": 0.143}, "H15": {"Vzz_1e21_V_per_m2": 2.89, "asymmetry": 0.07, "isotope": "2H", "quadrupole_coupling_size_MHz": 0.2, "highest_NQR_line_MHz": 0.154}, "H16": {"Vzz_1e21_V_per_m2": 2.79, "asymmetry": 0.03, "isotope": "2H", "quadrupole_coupling_size_MHz": 0.193, "highest_NQR_line_MHz": 0.146}, "H17": {"Vzz_1e21_V_per_m2": 2.72, "asymmetry": 0.03, "isotope": "2H", "quadrupole_coupling_size_MHz": 0.188, "highest_NQR_line_MHz": 0.142}, "H18": {"Vzz_1e21_V_per_m2": 2.82, "asymmetry": 0.03, "isotope": "2H", "quadrupole_coupling_size_MHz": 0.195, "highest_NQR_line_MHz": 0.148}, "H19": {"Vzz_1e21_V_per_m2": 2.81, "asymmetry": 0.04, "isotope": "2H", "quadrupole_coupling_size_MHz": 0.194, "highest_NQR_line_MHz": 0.147}, "H20": {"Vzz_1e21_V_per_m2": 2.71, "asymmetry": 0.03, "isotope": "2H", "quadrupole_coupling_size_MHz": 0.187, "highest_NQR_line_MHz": 0.142}, "H21": {"Vzz_1e21_V_per_m2": 2.81, "asymmetry": 0.04, "isotope": "2H", "quadrupole_coupling_size_MHz": 0.194, "highest_NQR_line_MHz": 0.147}, "H22": {"Vzz_1e21_V_per_m2": 2.79, "asymmetry": 0.03, "isotope": "2H", "quadrupole_coupling_size_MHz": 0.193, "highest_NQR_line_MHz": 0.146}, "H23": {"Vzz_1e21_V_per_m2": 2.8, "asymmetry": 0.03, "isotope": "2H", "quadrupole_coupling_size_MHz": 0.194, "highest_NQR_line_MHz": 0.147}, "H24": {"Vzz_1e21_V_per_m2": 2.88, "asymmetry": 0.07, "isotope": "2H", "quadrupole_coupling_size_MHz": 0.199, "highest_NQR_line_MHz": 0.153}, "H25": {"Vzz_1e21_V_per_m2": 2.79, "asymmetry": 0.04, "isotope": "2H", "quadrupole_coupling_size_MHz": 0.193, "highest_NQR_line_MHz": 0.146}, "H26": {"Vzz_1e21_V_per_m2": 2.87, "asymmetry": 0.06, "isotope": "2H", "quadrupole_coupling_size_MHz": 0.199, "highest_NQR_line_MHz": 0.152}, "H27": {"Vzz_1e21_V_per_m2": 2.8, "asymmetry": 0.03, "isotope": "2H", "quadrupole_coupling_size_MHz": 0.194, "highest_NQR_line_MHz": 0.147}, "H28": {"Vzz_1e21_V_per_m2": 2.88, "asymmetry": 0.07, "isotope": "2H", "quadrupole_coupling_size_MHz": 0.199, "highest_NQR_line_MHz": 0.153}, "H29": {"Vzz_1e21_V_per_m2": 2.92, "asymmetry": 0.06, "isotope": "2H", "quadrupole_coupling_size_MHz": 0.202, "highest_NQR_line_MHz": 0.154}, "H30": {"Vzz_1e21_V_per_m2": 2.81, "asymmetry": 0.03, "isotope": "2H", "quadrupole_coupling_size_MHz": 0.194, "highest_NQR_line_MHz": 0.147}, "H31": {"Vzz_1e21_V_per_m2": 2.8, "asymmetry": 0.03, "isotope": "2H", "quadrupole_coupling_size_MHz": 0.193, "highest_NQR_line_MHz": 0.146}, "H32": {"Vzz_1e21_V_per_m2": 2.81, "asymmetry": 0.03, "isotope": "2H", "quadrupole_coupling_size_MHz": 0.194, "highest_NQR_line_MHz": 0.147}, "H33": {"Vzz_1e21_V_per_m2": 2.82, "asymmetry": 0.03, "isotope": "2H", "quadrupole_coupling_size_MHz": 0.195, "highest_NQR_line_MHz": 0.147}, "H34": {"Vzz_1e21_V_per_m2": 2.71, "asymmetry": 0.03, "isotope": "2H", "quadrupole_coupling_size_MHz": 0.188, "highest_NQR_line_MHz": 0.142}, "H35": {"Vzz_1e21_V_per_m2": 2.82, "asymmetry": 0.03, "isotope": "2H", "quadrupole_coupling_size_MHz": 0.195, "highest_NQR_line_MHz": 0.148}, "H36": {"Vzz_1e21_V_per_m2": 2.87, "asymmetry": 0.07, "isotope": "2H", "quadrupole_coupling_size_MHz": 0.198, "highest_NQR_line_MHz": 0.152}, "H37": {"Vzz_1e21_V_per_m2": 2.83, "asymmetry": 0.03, "isotope": "2H", "quadrupole_coupling_size_MHz": 0.196, "highest_NQR_line_MHz": 0.148}, "H38": {"Vzz_1e21_V_per_m2": 2.81, "asymmetry": 0.02, "isotope": "2H", "quadrupole_coupling_size_MHz": 0.194, "highest_NQR_line_MHz": 0.147}, "H39": {"Vzz_1e21_V_per_m2": 2.82, "asymmetry": 0.03, "isotope": "2H", "quadrupole_coupling_size_MHz": 0.195, "highest_NQR_line_MHz": 0.147}, "H40": {"Vzz_1e21_V_per_m2": 2.8, "asymmetry": 0.03, "isotope": "2H", "quadrupole_coupling_size_MHz": 0.194, "highest_NQR_line_MHz": 0.147}, "Nb": {"Vzz_1e21_V_per_m2": 3.58, "asymmetry": 0.65, "isotope": "93Nb", "quadrupole_coupling_size_MHz": 27.7, "highest_NQR_line_MHz": 4.45}, "C1": {"Vzz_1e21_V_per_m2": 0.73, "asymmetry": 0.73}, "C2": {"Vzz_1e21_V_per_m2": 0.58, "asymmetry": 0.28}, "C3": {"Vzz_1e21_V_per_m2": -1.02, "asymmetry": 0.47}, "C4": {"Vzz_1e21_V_per_m2": 2.99, "asymmetry": 0.6}, "C5": {"Vzz_1e21_V_per_m2": -0.91, "asymmetry": 0.59}, "C6": {"Vzz_1e21_V_per_m2": 1.14, "asymmetry": 0.8}, "C7": {"Vzz_1e21_V_per_m2": 0.58, "asymmetry": 0.33}, "C8": {"Vzz_1e21_V_per_m2": 0.62, "asymmetry": 0.46}, "C9": {"Vzz_1e21_V_per_m2": 3.07, "asymmetry": 0.59}, "C10": {"Vzz_1e21_V_per_m2": 2.57, "asymmetry": 0.32}, "C11": {"Vzz_1e21_V_per_m2": -2.53, "asymmetry": 0.85}, "C12": {"Vzz_1e21_V_per_m2": 2.49, "asymmetry": 0.27}, "C13": {"Vzz_1e21_V_per_m2": 1.14, "asymmetry": 0.72}, "C14": {"Vzz_1e21_V_per_m2": 2.61, "asymmetry": 0.28}, "C15": {"Vzz_1e21_V_per_m2": 0.68, "asymmetry": 0.39}, "C16": {"Vzz_1e21_V_per_m2": -0.87, "asymmetry": 0.49}, "C17": {"Vzz_1e21_V_per_m2": 3.09, "asymmetry": 0.1}, "C18": {"Vzz_1e21_V_per_m2": 0.66, "asymmetry": 0.32}, "C19": {"Vzz_1e21_V_per_m2": 2.54, "asymmetry": 0.26}, "C20": {"Vzz_1e21_V_per_m2": 2.55, "asymmetry": 0.23}, "C21": {"Vzz_1e21_V_per_m2": 0.63, "asymmetry": 0.18}, "C22": {"Vzz_1e21_V_per_m2": 2.94, "asymmetry": 0.22}, "C23": {"Vzz_1e21_V_per_m2": -0.96, "asymmetry": 0.45}, "C24": {"Vzz_1e21_V_per_m2": 0.66, "asymmetry": 0.21}, "C25": {"Vzz_1e21_V_per_m2": 2.58, "asymmetry": 0.29}, "C26": {"Vzz_1e21_V_per_m2": 2.67, "asymmetry": 0.15}, "C27": {"Vzz_1e21_V_per_m2": -2.55, "asymmetry": 0.82}, "C28": {"Vzz_1e21_V_per_m2": 2.64, "asymmetry": 0.3}, "Cl1": {"Vzz_1e21_V_per_m2": 8.95, "asymmetry": 0.69, "Vzz_axis": "at 18° to its shortest bond (to Nb)", "isotope": "35Cl", "quadrupole_coupling_size_MHz": 17.7, "highest_NQR_line_MHz": 9.52}, "Cl2": {"Vzz_1e21_V_per_m2": 8.03, "asymmetry": 0.14, "Vzz_axis": "towards a neighbouring Nb", "isotope": "35Cl", "quadrupole_coupling_size_MHz": 15.9, "highest_NQR_line_MHz": 7.95}, "Cl3": {"Vzz_1e21_V_per_m2": 9.02, "asymmetry": 0.67, "Vzz_axis": "at 16° to its shortest bond (to Nb)", "isotope": "35Cl", "quadrupole_coupling_size_MHz": 17.8, "highest_NQR_line_MHz": 9.56}, "Cl4": {"Vzz_1e21_V_per_m2": 8.07, "asymmetry": 0.08, "Vzz_axis": "towards a neighbouring Nb", "isotope": "35Cl", "quadrupole_coupling_size_MHz": 15.9, "highest_NQR_line_MHz": 7.98}}}, "structure": {"cell": {"a": 8.777, "b": 8.856, "c": 10.599, "alpha": 83.17, "beta": 71.31, "gamma": 67.44}, "sites": [["N", "1a", -0.0029, 0.0011, 0.0006], ["N", "1a", 0.1949, 0.9383, 0.7593], ["H", "1a", 0.0642, 0.1969, 0.6526], ["H", "1a", 0.0736, 0.1599, 0.155], ["H", "1a", 0.0785, 0.2118, 0.3604], ["H", "1a", 0.1276, 0.4978, 0.2294], ["H", "1a", 0.1144, 0.4383, 0.5427], ["H", "1a", 0.1349, 0.742, 0.0996], ["H", "1a", 0.1577, 0.2653, 0.0135], ["H", "1a", 0.1672, 0.7766, 0.3724], ["H", "1a", 0.2675, 0.8521, 0.2207], ["H", "1a", 0.2794, 0.3207, 0.4069], ["H", "1a", 0.2958, 0.0806, 0.061], ["H", "1a", 0.3112, 0.2994, 0.5651], ["H", "1a", 0.3254, 0.6394, 0.2451], ["H", "1a", 0.3455, 0.2032, 0.7865], ["H", "1a", 0.3692, 0.0618, 0.314], ["H", "1a", 0.3551, 0.4824, 0.6613], ["H", "1a", 0.3873, 0.6715, 0.7995], ["H", "1a", 0.4257, 0.3831, 0.157], ["H", "1a", 0.4669, 0.0273, 0.6829], ["H", "1a", 0.4712, 0.0235, 0.8493], ["H", "1a", 0.493, 0.3802, 0.7608], ["H", "1a", 0.485, 0.4404, 0.9882], ["H", "1a", 0.5165, 0.2331, 0.0301], ["H", "1a", 0.5523, 0.3391, 0.3294], ["H", "1a", 0.5829, 0.4024, 0.5886], ["H", "1a", 0.6033, 0.7925, 0.263], ["H", "1a", 0.6241, 0.5276, 0.191], ["H", "1a", 0.6535, 0.5939, 0.4434], ["H", "1a", 0.6192, 0.1385, 0.5049], ["H", "1a", 0.6619, 0.7154, 0.7486], ["H", "1a", 0.6937, 0.5087, 0.7929], ["H", "1a", 0.683, 0.5655, 0.0185], ["H", "1a", 0.7638, 0.5625, 0.6246], ["H", "1a", 0.794, 0.2718, 0.9685], ["H", "1a", 0.8442, 0.4578, 0.0956], ["H", "1a", 0.8555, 0.8714, 0.4454], ["H", "1a", 0.9056, 0.3286, 0.4926], ["H", "1a", 0.9167, 0.6167, 0.2215], ["H", "1a", 0.9595, 0.1153, 0.4865], ["H", "1a", 0.9715, 0.6152, 0.3688], ["Nb", "1a", 0.9617, 0.879, 0.8492], ["C", "1a", 0.0129, 0.2112, 0.4672], ["C", "1a", 0.0193, 0.6136, 0.26], ["C", "1a", 0.0777, 0.7573, 0.2071], ["C", "1a", 0.1271, 0.0536, 0.9663], ["C", "1a", 0.1381, 0.1853, 0.5473], ["C", "1a", 0.164, 0.1445, 0.0553], ["C", "1a", 0.2157, 0.3183, 0.5138], ["C", "1a", 0.217, 0.7566, 0.2649], ["C", "1a", 0.2379, 0.018, 0.8316], ["C", "1a", 0.2772, 0.0159, 0.5223], ["C", "1a", 0.3052, 0.8995, 0.6231], ["C", "1a", 0.3869, 0.9732, 0.3932], ["C", "1a", 0.3892, 0.0697, 0.7837], ["C", "1a", 0.4425, 0.7478, 0.597], ["C", "1a", 0.4783, 0.4627, 0.6768], ["C", "1a", 0.4849, 0.6252, 0.7046], ["C", "1a", 0.5195, 0.8219, 0.3641], ["C", "1a", 0.5217, 0.3444, 0.0598], ["C", "1a", 0.5469, 0.711, 0.4656], ["C", "1a", 0.6557, 0.2209, 0.3026], ["C", "1a", 0.661, 0.6021, 0.7186], ["C", "1a", 0.6927, 0.1085, 0.4014], ["C", "1a", 0.7029, 0.3155, 0.0663], ["C", "1a", 0.7144, 0.4754, 0.0949], ["C", "1a", 0.7499, 0.1864, 0.1689], ["C", "1a", 0.8258, 0.9585, 0.3677], ["C", "1a", 0.886, 0.0342, 0.1372], ["C", "1a", 0.9262, 0.9185, 0.2359], ["Cl", "1a", 0.0136, 0.7615, 0.6464], ["Cl", "1a", 0.1, 0.6093, 0.9201], ["Cl", "1a", 0.7005, 0.8774, 0.0035], ["Cl", "1a", 0.7912, 0.128, 0.7707]], "relaxed_in": "r²SCAN+rVV10", "starting_structure": "a measured one from the Crystallography Open Database"}, "ground_state": {"method": "r²SCAN+rVV10", "program": "dft", "energy_above_hull_meV_per_atom": 110, "magnetic_order": "ferromagnetic", "kind_of_order_is_decided_in_this_method": false}, "notes_on_the_results": {"notes": ["By Löwdin's projections, Cl1's p orbital along the axis of Vzz holds 1.68 electrons, and the two across it 1.84 each on average; Cl3's p orbital along the axis of Vzz holds 1.69 electrons, and the two across it 1.85 each on average; Cl4's p orbital along the axis of Vzz holds 1.71 electrons, and the two across it 1.85 each on average. These counts move charge from anions to cations, so they compare only between sites with like neighbours, and to about 0.03 electron. In our tests an imbalance of under 0.2 electron followed the gradient poorly.", "Where the asymmetry is near 1, Vzz's sign and axis say little.", "The remaining notes are on the crystal's structure and ground state.", "The magnetic order is undecided, since the lowest states are too close to rank with confidence.", "Where a spin is spread over several atoms, as here, the gap in r²SCAN+rVV10 was typically about half of HSE06's in our tests."]}, "run_times": {"this_property": ["r²SCAN+rVV10 single point with electric field gradients (75 atoms, 80 k-points, spin-polarised): 4.8 min on 16 vCPUs (Intel Xeon).", "r²SCAN+rVV10 single point (75 atoms, 80 k-points, spin-polarised): 7.4 min on 16 vCPUs (Intel Xeon).", "Together these used 3.2 vCPU-hours."]}}